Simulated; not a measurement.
{"formula": "Zr5Ge3", "space_group": "P6_3/mcm", "property": "relaxed structure and ground state", "method": {"name": "r²SCANh", "program": "dft", "in_general": "The crystal is relaxed with density functional theory in a plane-wave PAW code, using r²SCANh, a hybrid of r²SCAN with a tenth of exact exchange, with spin. DFT starts from a learned potential's guess (PET-MAD or PET-OMat) where that lies near the starting structure, and from the starting structure too where the guess goes far. A few collinear magnetic orders are tried wherever a moment survives, and the relaxation keeps the starting symmetry unless such an order lowers it. All this is at 0 K, for perfectly ordered crystals, without zero-point energy, spin–orbit coupling, a Hubbard U or long-range dispersion forces. Here r²SCAN relaxes each crystal first and searches its magnetic orders. r²SCANh then relaxes it again on a coarser k-mesh, and its energy is corrected to the usual mesh by the change that r²SCAN shows between the two. That leaves an error of about 2 meV per atom in an insulator, and up to 20 in a metal. Where both functionals give a crystal no moments and a gap of over 0.15 eV, and r²SCAN shows that the coarser mesh displaces its structure, that is corrected in the same way."}, "notes": ["r²SCANh began from r²SCAN's result, and ran on a coarser k-mesh. Its energy is corrected to the usual mesh by the change that r²SCAN shows between the two, which in a metal leaves it uncertain by 5 to 20 meV per atom."], "values": {"volume_Å3_per_atom": 19.75, "density_g_per_cm3": 7.08, "formation_energy_eV_per_atom": -0.908, "band_gap_eV": 0.0, "magnetic_order": "none"}, "structure": {"cell": {"a": 8.079, "c": 5.59}, "sites": [["Zr", "4d", "1/3", "2/3", 0], ["Zr", "6g", 0.2547, 0, 0.25], ["Ge", "6g", 0.6127, 0, 0.25]], "relaxed_in": "r²SCANh", "starting_structure": "a calculated one from the Materials Project", "before_relaxation": {"space_group": "P6_3/mcm", "cell": {"a": 8.077, "c": 5.62}, "sites": [["Zr", "4d", "1/3", "2/3", 0], ["Zr", "6g", 0.2541, 0, 0.25], ["Ge", "6g", 0.6119, 0, 0.25]]}}, "notes_on_the_results": {"notes": ["Relaxed Zr₅Ge₃: space group P6_3/mcm, 16 atoms in the primitive cell, 19.75 Å³ per atom, 7.08 g/cm³", "Neighbours: Zr1 has 8 Zr (2 at 2.79 and 6 at 3.36 Å) and 6 Ge at 2.87 Å. Zr2 has 5 Ge (2 at 2.75, 1 at 2.89 and 2 at 2.99 Å) and 10 Zr (4 at 3.36, 4 at 3.47 and 2 at 3.56 Å). Ge has 9 Zr at 2.75 to 2.99 Å. The shortest Ge–Ge distance is 3.34 Å.", "Formation energy: −0.908 eV per atom, from ω-Zr (space group P6/mmm; r²SCANh puts this form 13 meV per atom lower than hcp Zr) and Ge (space group Fd-3m).", "Magnetism: no moments. No lower state with moments came from a search in r²SCAN.", "r²SCAN had relaxed the crystal to 19.86 Å³ per atom.", "Band gap (r²SCANh): none, so it is a metal."]}, "run_times": {"this_calculation": ["r²SCAN single point, 7 runs (16 atoms): from 6 s (45 k-points) to 68 s (324 k-points) on 4 vCPUs, summing to 2.8 min.", "r²SCAN relaxation, 2 runs (16 atoms): 28 s (175 k-points, 5 steps) and 57 s (324 k-points, 3 steps) on 4 vCPUs (Intel Xeon).", "r²SCANh relaxation (16 atoms, 45 k-points, 4 steps): 2.8 min on 16 vCPUs (AMD EPYC).", "Together these used 61 vCPU-minutes."]}}